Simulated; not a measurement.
{"formula": "Zn2Sn3O8", "space_group": "P6_3mc", "property": "Raman spectrum", "method": {"name": "harmonic modes at Γ, from force constants, Born charges and Raman tensors by perturbation theory in r²SCAN, with Placzek's formula for a powder's areas at 532 nm and 300 K, off resonance", "program": "The DFT code, with our own scripts for the modes, their symmetries and their areas", "known_error": "In our tests on 40 insulators, half of 110 measured Raman lines were met within 1.4%, and nine in ten within 7%; the line of largest area was the one that is measured strongest in 8 of 10 crystals (whose spectra we took from memory), and no efficiency was set against a measured one."}, "notes": ["Strongest means of largest area. Widths aren't calculated, and a narrow line may stand taller.", "Only a few kinds of bond are examined in naming a mode's motion, so it may also stretch others.", "Polar modes are given at their transverse frequencies, with only the Raman area that is scattered within about 15 cm⁻¹ of those. Their longitudinal and oblique waves scatter at other frequencies, and are left out of the lines, the total and the shares.", "Stability away from Γ wasn't calculated.", "The values leave out spin–orbit coupling.", "The remaining notes are on the crystal's structure and ground state.", "The gap of an oxide of Zn, Cd, In or tetravalent Sn in r²SCAN is often half the real one."], "caution": "Some of these results are doubtful; see the notes after them.", "structure": {"cell": {"a": 6.249, "c": 9.31}, "sites": [["Zn", "2b", "1/3", "2/3", 0], ["Zn", "2b", "1/3", "2/3", 0.3648], ["Sn", "6c", 0.1641, 0.8359, 0.6609], ["O", "2a", 0, 0, 0.0473], ["O", "2b", "1/3", "2/3", 0.7789], ["O", "6c", 0.1661, 0.8339, 0.267], ["O", "6c", 0.484, 0.516, 0.5357]], "relaxed_in": "r²SCAN", "starting_structure": "a calculated one from the Materials Project"}, "values": {"lines_allowed_by_symmetry": 34, "strongest_line_cm-1": 644, "strongest_line_percent_of_area": 31, "strongest_line_efficiency_1e-9_per_cm_per_sr": 81, "total_efficiency_1e-9_per_cm_per_sr": 260, "lines": [{"frequency_cm-1": 56, "symmetry": "E2", "area_percent_of_strongest": 4, "kinetic_energy_and_motion": "Sn 64%, O 18%, Zn 17%"}, {"frequency_cm-1": 112, "symmetry": "E1", "area_percent_of_strongest": 1, "kinetic_energy_and_motion": "Sn 82%"}, {"frequency_cm-1": 114, "symmetry": "E2", "area_percent_of_strongest": "<1", "kinetic_energy_and_motion": "Sn 72%, Zn 21%"}, {"frequency_cm-1": 139, "symmetry": "E2", "area_percent_of_strongest": 1, "kinetic_energy_and_motion": "Zn 64%, O 22%"}, {"frequency_cm-1": 147, "symmetry": "E1", "area_percent_of_strongest": 6, "kinetic_energy_and_motion": "Zn 66%, O 19%, Sn 15%"}, {"frequency_cm-1": 151, "symmetry": "A1", "area_percent_of_strongest": 13, "kinetic_energy_and_motion": "Zn 86%"}, {"frequency_cm-1": 154, "symmetry": "E2", "area_percent_of_strongest": "<1", "kinetic_energy_and_motion": "Zn 49%, Sn 44%"}, {"frequency_cm-1": 156, "symmetry": "E1", "area_percent_of_strongest": "<1", "kinetic_energy_and_motion": "Zn 57%, Sn 31%"}, {"frequency_cm-1": 159, "symmetry": "A1", "area_percent_of_strongest": 1, "kinetic_energy_and_motion": "Zn 81%; stretches Zn–O"}, {"frequency_cm-1": 244, "symmetry": "E2", "area_percent_of_strongest": 2, "kinetic_energy_and_motion": "O 80%"}, {"frequency_cm-1": 260, "symmetry": "E1", "area_percent_of_strongest": "<1", "kinetic_energy_and_motion": "O 73%, Zn 20%"}, {"frequency_cm-1": 271, "symmetry": "E1", "area_percent_of_strongest": "<1", "kinetic_energy_and_motion": "Sn 71%, Zn 16%"}, {"frequency_cm-1": 283, "symmetry": "E2", "area_percent_of_strongest": 1, "kinetic_energy_and_motion": "Sn 67%, Zn 24%"}, {"frequency_cm-1": 294, "symmetry": "A1", "area_percent_of_strongest": 5, "kinetic_energy_and_motion": "O 51%, Sn 42%"}, {"frequency_cm-1": 333, "symmetry": "E1", "area_percent_of_strongest": 5, "kinetic_energy_and_motion": "O 84%; stretches Zn–O"}, {"frequency_cm-1": 342, "symmetry": "E2", "area_percent_of_strongest": 1, "kinetic_energy_and_motion": "O 88%; stretches Zn–O"}, {"frequency_cm-1": 357, "symmetry": "A1", "area_percent_of_strongest": 6, "kinetic_energy_and_motion": "Sn 61%, O 35%"}, {"frequency_cm-1": 397, "symmetry": "E1", "area_percent_of_strongest": 4, "kinetic_energy_and_motion": "O 96%; stretches Sn–O"}, {"frequency_cm-1": 412, "symmetry": "E2", "area_percent_of_strongest": 6, "kinetic_energy_and_motion": "O 97%; stretches Sn–O"}, {"frequency_cm-1": 427, "symmetry": "A1", "area_percent_of_strongest": 14, "kinetic_energy_and_motion": "O 91%; stretches Sn–O and Zn–O"}, {"frequency_cm-1": 443, "symmetry": "E1", "area_percent_of_strongest": 2, "kinetic_energy_and_motion": "O 89%; stretches Sn–O"}, {"frequency_cm-1": 457, "symmetry": "E2", "area_percent_of_strongest": 8, "kinetic_energy_and_motion": "O 92%; stretches Sn–O"}, {"frequency_cm-1": 469, "symmetry": "A1", "area_percent_of_strongest": 30, "kinetic_energy_and_motion": "O 100%; stretches Zn–O"}, {"frequency_cm-1": 470, "symmetry": "E2", "area_percent_of_strongest": "<1", "kinetic_energy_and_motion": "O 94%; stretches Sn–O"}, {"frequency_cm-1": 490, "symmetry": "E1", "area_percent_of_strongest": 3, "kinetic_energy_and_motion": "O 96%; stretches Sn–O"}, {"frequency_cm-1": 512, "symmetry": "A1", "area_percent_of_strongest": 8, "kinetic_energy_and_motion": "O 83%, Sn 17%; stretches Sn–O"}, {"frequency_cm-1": 537, "symmetry": "E2", "area_percent_of_strongest": 1, "kinetic_energy_and_motion": "O 92%; stretches Sn–O"}, {"frequency_cm-1": 540, "symmetry": "E1", "area_percent_of_strongest": 3, "kinetic_energy_and_motion": "O 96%; stretches Sn–O"}, {"frequency_cm-1": 561, "symmetry": "E2", "area_percent_of_strongest": "<1", "kinetic_energy_and_motion": "O 96%; stretches Sn–O"}, {"frequency_cm-1": 564, "symmetry": "E1", "area_percent_of_strongest": 11, "kinetic_energy_and_motion": "O 94%; stretches Sn–O"}, {"frequency_cm-1": 615, "symmetry": "E1", "area_percent_of_strongest": 4, "kinetic_energy_and_motion": "O 99%; stretches Sn–O"}, {"frequency_cm-1": 619, "symmetry": "E2", "area_percent_of_strongest": 2, "kinetic_energy_and_motion": "O 98%; stretches Sn–O"}, {"frequency_cm-1": 623, "symmetry": "A1", "area_percent_of_strongest": 77, "kinetic_energy_and_motion": "O 99%; stretches Zn–O and Sn–O"}, {"frequency_cm-1": 644, "symmetry": "A1", "area_percent_of_strongest": 100, "kinetic_energy_and_motion": "O 99%; stretches Sn–O and Zn–O"}], "optical_modes_by_where_symmetry_allows_them": {"Raman": "13E2", "Raman and infrared": "9A1 + 12E1", "neither Raman nor infrared": "3A2 + 10B1 + 3B2"}, "mean_electronic_permittivity": 4.0}, "ground_state": {"method": "r²SCAN", "program": "dft", "energy_above_hull_meV_per_atom": 84, "magnetic_order": "none"}, "notes_on_the_results": {"notes": ["The line at 623 cm⁻¹ is 77% as strong as the strongest, so the calculation's error could make them change places.", "In the vibration at 644 cm⁻¹, with the largest move of an atom taken as 0.1 Å, the first-order changes of length include 0.00 to +0.10 Å for Zn–O (2.00 to 2.28 Å long, and changing most at 2.03) and −0.07 to −0.01 Å for Sn–O (2.04 to 2.14 Å long, and changing most at 2.04).", "For the three strongest lines, the sites with at least 15% of the kinetic energy are: O3 (83%) in the A1 line at 644 cm⁻¹; O4 (63%) and O2 (29%) in the A1 line at 623 cm⁻¹; O4 (46%) and O2 (36%) in the A1 line at 469 cm⁻¹. An element's sites are numbered in the structure's order.", "With a least direct gap of only 2.12 eV in r²SCAN, the Raman strengths are rough, and in our test a gap of 1.2 eV gave ZnO the wrong strongest line. They grow fast as a gap narrows, so any error in the gap shows in them, and a laser of 2.33 eV that is near the real gap, or above it, gives other strengths, by resonance.", "The remaining notes are on the crystal's structure and ground state.", "Learned potentials relaxed some other structures of this formula and put them higher, and DFT didn't calculate them, so one may still be lower."]}, "run_times": {"this_property": ["r²SCAN DFPT Γ-point phonons, permittivity and Born charges with their ground state (26 atoms, 75 k-points, further k-points of its own for the field's response): 84 s on 16 vCPUs (AMD EPYC).", "r²SCAN DFPT Raman tensors and χ⁽²⁾ with their ground state (26 atoms, 48 k-points, 100-point k-mesh for the density and further k-points of its own for the field's response): 7.5 min on 16 vCPUs (Intel Xeon).", "Together these used 2.4 vCPU-hours."]}}